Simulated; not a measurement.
{"formula": "Ca3Ni7Cu2", "space_group": "R-3m", "property": "magnetocrystalline anisotropy and orbital moments", "method": {"name": "r²SCAN with spin–orbit coupling, in the projected form, by second variation, summed by tetrahedra, without the spins' canting", "program": "dft", "known_error": "On 20 ferromagnetic metals in our tests, given their measured structures and orders, it had the measured easy direction for 16 and the anisotropy constant within a factor of two for 10, but another order can reverse its sign. r²SCAN has no unique form for spins that can tilt. On 60 random magnets with small cells, in the DFT code but with smearing, older PAW data and coarser k-meshes, the spin–orbit part in its multicollinear form, which we trust less, differed from the projected form's by a median of 21%, and had the other sign for 6."}, "notes": ["The anisotropy is for 0 K, and includes the dipolar energy. We haven't tested the orbital moments against measurements.", "An element's sites are numbered as they come in the structure."], "caution": "The crystal's structure or ground state is in some doubt; see the notes after the results.", "values": {"anisotropy_constant_MJ_per_m3": -0.062, "anisotropy_energy_meV_per_magnetic_atom": -0.0095, "easy_plane_at_right_angles_to": "c", "direction_is_clear_of_the_k_point_error": true, "spin_magnetisation_T": 0.1, "orbital_moments_μB": {"spins along c": {"Ni1": 0.024, "Ni2": 0.022}, "spins along a": {"Ni1": 0.024, "Ni2": 0.021}}}, "structure": {"cell": {"a": 4.978, "c": 24.117}, "sites": [["Ca", "3a", 0, 0, 0], ["Ca", "6c", 0, 0, 0.1404], ["Ni", "3b", 0, 0, 0.5], ["Ni", "18h", 0.166, 0.834, 0.4157], ["Cu", "6c", 0, 0, 0.3329]], "relaxed_in": "r²SCAN", "starting_structure": "a calculated one from the Open Quantum Materials Database"}, "ground_state": {"method": "r²SCAN", "program": "dft", "energy_above_hull_meV_per_atom": 0, "magnetic_order": "ferromagnetic", "kind_of_order_is_decided_in_this_method": false}, "notes_on_the_results": {"notes": ["Spin–orbit coupling is added to the collinear state by second variation. In r²SCAN the spin moments within atomic spheres are Ni1 0.34, Ni2 0.25 μB.", "The spins lie in the plane at right angles to c. Along c they cost 0.0095 meV per magnetic atom more, so K = −0.062 MJ/m³, to within about 0.007 from the k-points and how they are summed.", "In meV per magnetic atom, the energy along a less that along c is made of −0.0077 from spin–orbit coupling in second variation with smearing, −0.0017 from removing the smearing and −0.0001 from the dipolar fields between the atoms (without a sample's shape). Half the change in each element's spin–orbit energy is Ca −0.0003, Ni −0.0089, Cu +0.0016. That splits what two elements cause together equally between them, and would add up to the first part if second order were exact.", "Orbital moments are means over a site's atoms, projected on orthogonalised (Löwdin) atomic orbitals, in second variation, and positive where parallel to the atom's spin.", "The anisotropy field 2|K|/M would be 1.57 T, but no field, magnetic hardness or energy product is given as a value where μ₀M is under 0.2 T.", "The dipolar part is summed over the spin density of the run without spin–orbit coupling. It leaves out each atom's field on itself, taking an atom to be all the points that lie nearest to it.", "In its projected form, r²SCAN sees the spin density only along the direction that is being tested, so a tilt of the spins away from that direction has no exchange field. Symmetry lets the spins cant when they lie along some of these directions. The projected form leaves out the energy of that canting, which can exceed the whole anisotropy, and reverse its sign.", "The finest k-mesh has 2,048 points. The directions' energies are summed on it by tetrahedra, which have no smearing but converge more slowly with the k-mesh. The density, the spin and orbital moments and the elements' shares have a Gaussian smearing of 0.1 eV. The PAW data and the cutoff, of 528 eV, are the defaults of the DFT code.", "The remaining notes are on the crystal's structure and ground state.", "The magnetic order is undecided, since the lowest states are too close to rank with confidence. DFT often gives a metal weak moments that the real one lacks, so this one's may not be real."]}, "run_times": {"this_property": ["r²SCAN single point (12 atoms, 256 k-points, spin-polarised): 25 s on 4 vCPUs (Intel Xeon).", "NumPy and SciPy, dipolar sum over the spin density: 6 s on 4 vCPUs (Intel Xeon).", "r²SCAN single point with force-theorem magnetic anisotropy, continued from the converged state (12 atoms, 256 k-points, 2,048-point k-mesh for the non-self-consistent bands, spin-polarised): 4.0 min on 4 vCPUs (Intel Xeon).", "Together these used 18 vCPU-minutes."]}}